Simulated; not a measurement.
{"formula": "NiSe3O9", "space_group": "Cc", "property": "magnetic ordering temperature, exchange couplings and magnons", "method": {"name": "r²SCAN+U (U = 2.4 eV on Ni) fit to collinear orders' energies, with a classical Monte Carlo", "program": "The DFT code and UppASD 6.0.2", "known_error": "On oxides and fluorides with a U it was mostly too low, and came within a quarter of the measured ordering temperature for 7 of 9 in our first test but only 1 of 11 in a second, where it gave 0.1 to 2 times the measured one, and it was far too high for a ferromagnetic iodide."}, "notes": ["These values belong to the calculated collinear order, which may well not be the real one, and another order would have others.", "The couplings are from the energies of collinear orders, with the relaxed crystal held. 15 runs were made, in cells of up to 52 atoms. The k-meshes have 16 to 30 points.", "The model leaves out anisotropy, which can hold a collinear order against a small gain.", "The Curie–Weiss temperature is much rougher than an ordering temperature, and can have the wrong sign where couplings compete.", "A coupling's neighbours are the number of such pairs that an atom of its first site has, on average.", "With the same couplings, quantum spins S would have mean-field and Curie–Weiss temperatures (S + 1)/S times as large as these classical ones.", "With a U the couplings and magnons may still be too strong. Classical spins order too low, which can hide that in the temperature.", "The remaining notes are on the crystal's structure and ground state.", "In our tests on oxides of divalent Mn or Ni, the gap in r²SCAN with a U was mostly too narrow, by up to 1.8 eV.", "r²SCAN+U can choose the wrong magnetic order, or give one to a crystal that really has none."], "caution": "Some of these results are doubtful; see the notes after them.", "structure": {"cell": {"a": 13.827, "b": 6.294, "c": 9.905, "beta": 120.07}, "sites": [["Ni", "4a", 0, 0.2352, 0], ["Se", "4a", 0.1048, 0.1113, 0.7701], ["Se", "4a", 0.2433, 0.4973, 0.739], ["Se", "4a", 0.3961, 0.0584, 0.714], ["O", "4a", 0.0001, 0.1624, 0.7991], ["O", "4a", 0.06, 0.0614, 0.5872], ["O", "4a", 0.1547, 0.3847, 0.7978], ["O", "4a", 0.1686, 0.3254, 0.1095], ["O", "4a", 0.207, 0.0265, 0.3956], ["O", "4a", 0.2764, 0.3047, 0.6559], ["O", "4a", 0.3433, 0.407, 0.3995], ["O", "4a", 0.4487, 0.0338, 0.903], ["O", "4a", 0.4868, 0.1996, 0.6913]], "relaxed_in": "r²SCAN+U (U = 2.4 eV on Ni)", "starting_structure": "a calculated one from the Alexandria database"}, "values": {"neel_temperature_K": null, "mean_field_temperature_K": null, "curie_weiss_temperature_K": -7.5, "model_keeps_the_order": false, "magnon_bandwidth_meV": null, "mean_spins_with_what_they_induce_μB": {"Ni": 2.0}, "chief_couplings": [{"pair": "Ni–Ni", "distance_Å": 5.77, "neighbours": 2, "spins": "opposed", "J_meV": 0.15}, {"pair": "Ni–Ni", "distance_Å": 5.97, "neighbours": 2, "spins": "opposed", "J_meV": -1.16}, {"pair": "Ni–Ni", "distance_Å": 6.17, "neighbours": 2, "spins": "opposed", "J_meV": 0.19}, {"pair": "Ni–Ni", "distance_Å": 6.29, "neighbours": 2, "spins": "parallel", "J_meV": 0.0}, {"pair": "Ni–Ni", "distance_Å": 7.6, "neighbours": 2, "spins": "parallel", "J_meV": 0.05}, {"pair": "Ni–Ni", "distance_Å": 8.68, "neighbours": 2, "spins": "opposed", "J_meV": -0.2}]}, "ground_state": {"method": "r²SCAN+U", "program": "dft", "energy_above_hull_meV_per_atom": 59, "magnetic_order": "antiferromagnetic"}, "notes_on_the_results": {"notes": ["They are fitted to E = −Σ J e·e over pairs of unit vectors, so a positive J favours parallel spins. There are 7 couplings, out to 8.7 Å, which take in those of longer bonds. Of the couplings, 1 is too small to tell from none, and taken as none. The fit misses the energies by 0.00 meV per spin, where those energies span 2.6 meV per spin. One of the orders lies 0.23 meV per spin below the calculated order.", "All of one atom's couplings add up to: Ni +2.15 meV. In such a sum each counts as positive where it favours this order. In the model, parallel spins lie 2.0 meV per spin above this order, with the structure held.", "Cooled in UppASD, the model ends in a spiral or canted state, 0.43 meV per spin below this order. That gain is 28.5% of the cooled state's energy. In that state the Ni–Ni pairs at 5.77 Å that are opposed in this order have a mean cosine of +0.59, and the Ni–Ni pairs at 6.17 Å that are opposed in this order have a mean cosine of +0.49.", "In a classical Monte Carlo (UppASD) the cooled state orders at 6.4 K, against 12 K in mean field. Since that state isn't the collinear order that was calculated, neither of its temperatures is given as a value."]}, "run_times": {"this_property": ["r²SCAN+U single point, 15 runs (spin-polarised): from 17 s (26 atoms, 30 k-points) to 46 s (52 atoms, 18 k-points) on 16 vCPUs (AMD EPYC), summing to 7.6 min.", "UppASD, classical Heisenberg Monte Carlo temperature scan with the model's ground state (2 spins and 12 couplings per cell, supercells of some thousands of spins): 73 s on 16 vCPUs (AMD EPYC).", "Together these used 2.4 vCPU-hours."]}}